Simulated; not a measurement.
{"formula": "Zr2PtGa8", "space_group": "P4/mmm", "property": "electric field gradients and quadrupole couplings", "method": {"name": "r²SCAN", "program": "dft", "known_error": "These runs use's own PAW data, which differ from the ground state's."}, "notes": ["The gradients are for atoms at rest. Vzz is the tensor's principal value of largest size. A coupling is the size of eQVzz/h, for the isotope's tabulated quadrupole moment Q (Stone, IAEA, INDC(NDS)-0833, 2021). A site's number counts its element's sites in the structure's order.", "Spin–orbit coupling is left out, which can move the gradients at and beside Pt. In our tests it moved some heavy elements' by next to nothing, and Bi's in Bi₂Se₃ by over half.", "We haven't compared a gradient at Pt with measurement, so the known error doesn't cover it."], "caution": "Some of these results are doubtful; see the notes after them.", "values": {"sites": {"Zr": {"Vzz_1e21_V_per_m2": -1.75, "asymmetry": 0.0, "isotope": "91Zr", "quadrupole_coupling_size_MHz": 7.47, "highest_NQR_line_MHz": 2.24}, "Pt": {"Vzz_1e21_V_per_m2": 10.0, "asymmetry": 0.0, "Vzz_axis": "along c"}, "Ga1": {"Vzz_1e21_V_per_m2": 9.37, "asymmetry": 0.05, "isotope": "69Ga", "quadrupole_coupling_size_MHz": 38.7, "highest_NQR_line_MHz": 19.4}, "Ga2": {"Vzz_1e21_V_per_m2": 4.36, "asymmetry": 0.0, "isotope": "69Ga", "quadrupole_coupling_size_MHz": 18.0, "highest_NQR_line_MHz": 9.02}, "Ga3": {"Vzz_1e21_V_per_m2": 10.4, "asymmetry": 0.41, "isotope": "69Ga", "quadrupole_coupling_size_MHz": 43.0, "highest_NQR_line_MHz": 22.1}}}, "structure": {"cell": {"a": 4.209, "c": 10.706}, "sites": [["Zr", "2g", 0, 0, 0.3176], ["Pt", "1a", 0, 0, 0], ["Ga", "2e", 0, 0.5, 0.5], ["Ga", "2h", 0.5, 0.5, 0.3107], ["Ga", "4i", 0, 0.5, 0.133]], "relaxed_in": "r²SCAN", "starting_structure": "a calculated one from the Alexandria database"}, "ground_state": {"method": "r²SCAN", "program": "dft", "energy_above_hull_meV_per_atom": 59, "magnetic_order": "none"}, "notes_on_the_results": {"notes": ["By Löwdin's projections in the DFT code, Pt's d orbitals hold 8.95 electrons, and dxy + dx²−y² − (dxz + dyz)/2 − dz² is 0.00, with z along the axis of Vzz. These counts move charge from anions to cations, so they compare only between sites with like neighbours, and to about 0.03 electron. A positive imbalance makes Vzz more positive, but uneven p orbitals, which aren't counted, often outweigh it.", "The gradient at Pt is what is left of large parts that cancel.", "At Zr, Ga1, Ga2 and Ga3, a coarser mesh of k-points may change the gradient by up to a quarter, or by 0.04 × 10²¹ V/m² where it is small."]}, "run_times": {"this_property": ["r²SCAN single point with electric field gradients (11 atoms, 968 k-points): 23 s on 4 vCPUs (Intel Xeon).", "r²SCAN single point with electric field gradients on a coarser k-mesh as a check (11 atoms, 432 k-points): 13 s on 4 vCPUs (Intel Xeon).", "r²SCAN single point (11 atoms, 432 k-points): 26 s on 4 vCPUs (AMD EPYC).", "Together these used 4.1 vCPU-minutes."]}}